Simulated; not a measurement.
{"series": "Crystals of MBr2", "what_changes": "the metal M, or the crystal's form", "about": "These values are gathered from the members' own records, and the series may have further members that aren't given here. A pair of members is compared in the methods that have both. The methods disagree on it if two put it in opposite orders, each by more than any stated margin, and it's otherwise too close to tell if one is within that margin. Signs are counted likewise. A percentage is null where the mean size is within the margin. Agreement between methods doesn't show that they're right.", "quantities": [{"quantity": "the static energy of sublimation, in kJ/mol", "methods_and_checks": ["Plane-wave PAW DFT in VASP 6.6.1, at 520 eV, without spin–orbit coupling. rev-vdW-DF2 relaxed the crystal, with its cell and in its starting symmetry unless a mode at Γ proved clearly unstable, and the free molecule. r²SCAN-D4, r²SCAN+rVV10 and, in all but the dearest crystals, PBE0-D4 are single points on those structures. The compound is taken to stay this crystal and to evaporate whole: melting, other crystal forms, the loss of a ligand and decomposition weren't calculated, so a value doesn't show that it can be sublimed. In a check against measurements, rev-vdW-DF2 met our marks for enthalpies and temperatures, but missed our mark for changes between like compounds. They're mostly halides, carbonyls, cyclopentadienyls and β-diketonates, with no amide or alkoxide. Some vibrations, single points and gases' shapes were redone after its first scores. On 69 measured crystals the enthalpy's mean error was 13% in rev-vdW-DF2, 13% in r²SCAN-D4, 19% in r²SCAN+rVV10 and 11% in PBE0-D4, with biases of +8%, +3%, +17% and +3%. Part of that is the measurements', as two of one compound differ by 13% on average, in the 39 that have several. In rev-vdW-DF2 the change between 92 like pairs was off by 14 kJ/mol (81% of its mean size), with the right sign in 40 of the 53 changes of 10 kJ/mol or more. On 29, the kelvins at which a measured pressure is reached were off by 8%, 12%, 8% and 12%, in that order of methods, and the pressures by a mean 1.0, 1.6, 1.0 and 1.7 powers of ten. For the 16 metal-organics, hypothetical packings included, log10 of the calculated pressure over the measured one averaged +1.2, +1.9, +0.1 and +2.4, and 9 M(acac)3's entropies of sublimation were 12 to 20% too high, which r²SCAN+rVV10's high enthalpies offset. Hypothetical packings were off by 24% in 25 enthalpies and 15% in 6 temperatures, in rev-vdW-DF2. The worst temperature, ZrBr4's, was off by -44%."], "members": [{"member": "ZnBr2 in I4_1/acd, COD 8104393", "note": "Its crystal is joined without end, and has no separate molecules. The series' name and static energies go by its monomer. A second DFT program, our DFT code, repeated 44 early crystals' static energies on the same structures. It differed by a mean 1.5% in r²SCAN+rVV10, but was always lower in rev-vdW-DF2: by 4 to 7% for compounds with carbon, and by up to 18% for halides.", "rev-vdW-DF2": 128.9, "r²SCAN-D4": 140.0, "r²SCAN+rVV10": 148.4, "PBE0-D4": 146.6}, {"member": "CdBr2 in P6_3mc, COD 8104257", "note": "Its crystal is joined without end, and has no separate molecules. The series' name and static energies go by its monomer. A second DFT program, our DFT code, repeated 44 early crystals' static energies on the same structures. It differed by a mean 1.5% in r²SCAN+rVV10, but was always lower in rev-vdW-DF2: by 4 to 7% for compounds with carbon, and by up to 18% for halides.", "rev-vdW-DF2": 153.2, "r²SCAN-D4": 168.6, "r²SCAN+rVV10": 180.2, "PBE0-D4": 171.3}, {"member": "CdBr2 in R-3m, COD 9009124", "note": "Its crystal is joined without end, and has no separate molecules. The series' name and static energies go by its monomer. The relaxed volume is unusually far from the measured one. A second DFT program, our DFT code, repeated 44 early crystals' static energies on the same structures. It differed by a mean 1.5% in r²SCAN+rVV10, but was always lower in rev-vdW-DF2: by 4 to 7% for compounds with carbon, and by up to 18% for halides.", "rev-vdW-DF2": 153.1, "r²SCAN-D4": 168.6, "r²SCAN+rVV10": 180.2, "PBE0-D4": 171.2}, {"member": "HgBr2 in Cmc2_1, COD 1536375", "note": "A second DFT program, our DFT code, repeated 44 early crystals' static energies on the same structures. It differed by a mean 1.5% in r²SCAN+rVV10, but was always lower in rev-vdW-DF2: by 4 to 7% for compounds with carbon, and by up to 18% for halides.", "rev-vdW-DF2": 83.1, "r²SCAN-D4": 81.5, "r²SCAN+rVV10": 92.8, "PBE0-D4": 87.4}, {"member": "PbBr2 in Pnma, COD 1530324", "note": "Its crystal is joined without end, and has no separate molecules. The series' name and static energies go by its monomer. A second DFT program, our DFT code, repeated 44 early crystals' static energies on the same structures. It differed by a mean 1.5% in r²SCAN+rVV10, but was always lower in rev-vdW-DF2: by 4 to 7% for compounds with carbon, and by up to 18% for halides.", "rev-vdW-DF2": 178.5, "r²SCAN-D4": 175.0, "r²SCAN+rVV10": 189.1, "PBE0-D4": 191.4}], "agreement": {"margin": 2.0, "all methods": {"on_each_member's_sign": {"agree": 5, "disagree": 0}, "on_each_pair's_order": {"agree": 9, "disagree": 0, "too_close_to_tell": 1}}, "r²SCAN-D4 against rev-vdW-DF2": {"on_each_member's_sign": {"agree": 5, "disagree": 0}, "on_each_pair's_order": {"agree": 9, "disagree": 0, "too_close_to_tell": 1}, "mean_difference": 7.38, "mean_absolute_difference_as_percent_of_the_mean_size": 6.8, "mean_absolute_difference_in_changes_between_members_as_percent_of_their_mean_size": 25.6}, "r²SCAN+rVV10 against rev-vdW-DF2": {"on_each_member's_sign": {"agree": 5, "disagree": 0}, "on_each_pair's_order": {"agree": 9, "disagree": 0, "too_close_to_tell": 1}, "mean_difference": 18.8, "mean_absolute_difference_as_percent_of_the_mean_size": 13.5, "mean_absolute_difference_in_changes_between_members_as_percent_of_their_mean_size": 23.8}, "PBE0-D4 against rev-vdW-DF2": {"on_each_member's_sign": {"agree": 5, "disagree": 0}, "on_each_pair's_order": {"agree": 9, "disagree": 0, "too_close_to_tell": 1}, "mean_difference": 14.2, "mean_absolute_difference_as_percent_of_the_mean_size": 10.2, "mean_absolute_difference_in_changes_between_members_as_percent_of_their_mean_size": 15.2}}}, {"quantity": "the temperature at which the crystal's vapour pressure is 133 Pa, in K", "methods_and_checks": ["Plane-wave PAW DFT in VASP 6.6.1, at 520 eV, without spin–orbit coupling. rev-vdW-DF2 relaxed the crystal, with its cell and in its starting symmetry unless a mode at Γ proved clearly unstable, and the free molecule. r²SCAN-D4, r²SCAN+rVV10 and, in all but the dearest crystals, PBE0-D4 are single points on those structures. The compound is taken to stay this crystal and to evaporate whole: melting, other crystal forms, the loss of a ligand and decomposition weren't calculated, so a value doesn't show that it can be sublimed. Every method shares rev-vdW-DF2's harmonic vibrations. The crystal has no thermal expansion or disorder, which overstates the entropy of sublimation and the pressure. The gas is ideal, with one conformer and any mirror image. Above its melting point the real pressure is the liquid's, which is lower. In a check against measurements, rev-vdW-DF2 met our marks for enthalpies and temperatures, but missed our mark for changes between like compounds. They're mostly halides, carbonyls, cyclopentadienyls and β-diketonates, with no amide or alkoxide. Some vibrations, single points and gases' shapes were redone after its first scores. On 69 measured crystals the enthalpy's mean error was 13% in rev-vdW-DF2, 13% in r²SCAN-D4, 19% in r²SCAN+rVV10 and 11% in PBE0-D4, with biases of +8%, +3%, +17% and +3%. Part of that is the measurements', as two of one compound differ by 13% on average, in the 39 that have several. In rev-vdW-DF2 the change between 92 like pairs was off by 14 kJ/mol (81% of its mean size), with the right sign in 40 of the 53 changes of 10 kJ/mol or more. On 29, the kelvins at which a measured pressure is reached were off by 8%, 12%, 8% and 12%, in that order of methods, and the pressures by a mean 1.0, 1.6, 1.0 and 1.7 powers of ten. For the 16 metal-organics, hypothetical packings included, log10 of the calculated pressure over the measured one averaged +1.2, +1.9, +0.1 and +2.4, and 9 M(acac)3's entropies of sublimation were 12 to 20% too high, which r²SCAN+rVV10's high enthalpies offset. Hypothetical packings were off by 24% in 25 enthalpies and 15% in 6 temperatures, in rev-vdW-DF2. The worst temperature, ZrBr4's, was off by -44%."], "members": [{"member": "ZnBr2 in I4_1/acd, COD 8104393", "note": "Its crystal is joined without end, and has no separate molecules. The series' name and static energies go by its monomer. A second DFT program, our DFT code, repeated 44 early crystals' static energies on the same structures. It differed by a mean 1.5% in r²SCAN+rVV10, but was always lower in rev-vdW-DF2: by 4 to 7% for compounds with carbon, and by up to 18% for halides.", "rev-vdW-DF2": 572.0, "r²SCAN-D4": 623.0, "r²SCAN+rVV10": 663.0, "PBE0-D4": 655.0}, {"member": "CdBr2 in P6_3mc, COD 8104257", "note": "Its crystal is joined without end, and has no separate molecules. The series' name and static energies go by its monomer. A second DFT program, our DFT code, repeated 44 early crystals' static energies on the same structures. It differed by a mean 1.5% in r²SCAN+rVV10, but was always lower in rev-vdW-DF2: by 4 to 7% for compounds with carbon, and by up to 18% for halides.", "rev-vdW-DF2": 679.0, "r²SCAN-D4": 751.0, "r²SCAN+rVV10": 806.0, "PBE0-D4": 764.0}, {"member": "CdBr2 in R-3m, COD 9009124", "note": "Its crystal is joined without end, and has no separate molecules. The series' name and static energies go by its monomer. The relaxed volume is unusually far from the measured one. A second DFT program, our DFT code, repeated 44 early crystals' static energies on the same structures. It differed by a mean 1.5% in r²SCAN+rVV10, but was always lower in rev-vdW-DF2: by 4 to 7% for compounds with carbon, and by up to 18% for halides.", "rev-vdW-DF2": 681.0, "r²SCAN-D4": 755.0, "r²SCAN+rVV10": 810.0, "PBE0-D4": 767.0}, {"member": "HgBr2 in Cmc2_1, COD 1536375", "note": "A second DFT program, our DFT code, repeated 44 early crystals' static energies on the same structures. It differed by a mean 1.5% in r²SCAN+rVV10, but was always lower in rev-vdW-DF2: by 4 to 7% for compounds with carbon, and by up to 18% for halides.", "rev-vdW-DF2": 386.0, "r²SCAN-D4": 378.0, "r²SCAN+rVV10": 435.0, "PBE0-D4": 407.0}, {"member": "PbBr2 in Pnma, COD 1530324", "note": "Its crystal is joined without end, and has no separate molecules. The series' name and static energies go by its monomer. A second DFT program, our DFT code, repeated 44 early crystals' static energies on the same structures. It differed by a mean 1.5% in r²SCAN+rVV10, but was always lower in rev-vdW-DF2: by 4 to 7% for compounds with carbon, and by up to 18% for halides.", "rev-vdW-DF2": 748.0, "r²SCAN-D4": 731.0, "r²SCAN+rVV10": 796.0, "PBE0-D4": 806.0}], "agreement": {"margin": 5.0, "all methods": {"on_each_member's_sign": {"agree": 5, "disagree": 0}, "on_each_pair's_order": {"agree": 7, "disagree": 2, "too_close_to_tell": 1}}, "r²SCAN-D4 against rev-vdW-DF2": {"on_each_member's_sign": {"agree": 5, "disagree": 0}, "on_each_pair's_order": {"agree": 7, "disagree": 2, "too_close_to_tell": 1}, "mean_difference": 34.4, "mean_absolute_difference_as_percent_of_the_mean_size": 7.2, "mean_absolute_difference_in_changes_between_members_as_percent_of_their_mean_size": 31.5}, "r²SCAN+rVV10 against rev-vdW-DF2": {"on_each_member's_sign": {"agree": 5, "disagree": 0}, "on_each_pair's_order": {"agree": 7, "disagree": 2, "too_close_to_tell": 1}, "mean_difference": 88.8, "mean_absolute_difference_as_percent_of_the_mean_size": 14.5, "mean_absolute_difference_in_changes_between_members_as_percent_of_their_mean_size": 28.8}, "PBE0-D4 against rev-vdW-DF2": {"on_each_member's_sign": {"agree": 5, "disagree": 0}, "on_each_pair's_order": {"agree": 9, "disagree": 0, "too_close_to_tell": 1}, "mean_difference": 66.6, "mean_absolute_difference_as_percent_of_the_mean_size": 10.9, "mean_absolute_difference_in_changes_between_members_as_percent_of_their_mean_size": 18.8}}}]}